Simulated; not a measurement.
{"formula": "Cs2CeNp2Se6", "space_group": "C2/m", "property": "effective masses", "method": {"name": "r²SCAN+rVV10 without spin–orbit coupling or phonons, as the bare bands' conductivity masses, averaged over each edge's carriers at 300 K", "program": "The DFT code and BoltzTraP2 26.3.1"}, "notes": ["A carrier's mass is the harmonic mean over directions.", "The distance to the next band is the least at one k-point, among the states within 0.1 eV of the edge.", "A density-of-states mass is that of one band with both spins which would hold as many carriers.", "The moments are held in their order, which a real crystal may have lost at 300 K. Another order, even of nearly the same energy, can halve or double a heavy mass.", "Values are capped at 50 mₑ. A heavier mass is only rough, and the interpolation's noise can make it far too light.", "In reality an actinide's 5f bands are much changed by spin–orbit coupling and by correlation, which are left out, so the figures for any edge that is made of them are only a rough guide.", "Coordinates of k are in the reciprocal axes of the conventional cell.", "The remaining notes are on the crystal's structure and ground state.", "r²SCAN leaves the 4f electron of trivalent Ce at the Fermi level, which can make an insulator a metal. A partly filled 4f shell has several states in r²SCAN, and a calculation can end in one that is up to 0.1 eV per atom above the lowest.", "A partly filled 5f shell has several states in r²SCAN, and a calculation can end in one that is up to 0.1 eV per atom above the lowest, with another gap and another ranking of the magnetic orders.", "The ground state's moments on neptunium are the spins alone, without the orbital moments that spin–orbit coupling brings. The real moments on neptunium, and their order, may be quite different, or they may vanish.", "r²SCAN puts the filled 5f levels of neptunium too high and the empty ones too low, so the real gap may be much wider than r²SCAN's.", "With spin–orbit coupling a gap in r²SCAN+rVV10 is usually too narrow, so it needn't be nearer the real one than the gap without.", "r²SCAN+rVV10 can choose the wrong magnetic order, or give one to a crystal that really has none."], "caution": "Some of these results are doubtful; see the notes after them.", "structure": {"cell": {"a": 7.36, "b": 12.748, "c": 8.806, "beta": 106.15}, "sites": [["Cs", "4g", 0, 0.167, 0], ["Ce", "2c", 0, 0, 0.5], ["Np", "4h", 0, 0.3337, 0.5], ["Se", "4i", 0.2706, 0, 0.3147], ["Se", "8j", 0.2278, 0.1665, 0.685]], "relaxed_in": "r²SCAN+rVV10", "starting_structure": "a calculated one from the Alexandria database"}, "values": {"electron_mass_mₑ": 1.9, "electron_masses_by_direction_mₑ": {"along a": 1.1, "along b": 1.4, "normal to the ab plane": "over 50"}, "electron_density_of_states_mass_mₑ": 2.6, "effective_density_of_conduction_states_at_300_K_per_cm3": 1.1e+20, "conduction_bottom_at": "zone-boundary point k = (0, 1, 0)", "distance_to_the_next_conduction_band_of_its_spin_eV": 0.02, "distance_to_the_conduction_bottom_of_the_other_spin_eV": 0.79, "hole_mass_mₑ": 18, "hole_masses_by_direction_mₑ": {"along a": 9.3, "along b": 20, "normal to the ab plane": "over 50"}, "hole_density_of_states_mass_mₑ": 14, "effective_density_of_valence_states_at_300_K_per_cm3": 1.4e+21, "valence_top_at": "near k = (0.68, 0, −0.21)", "distance_to_the_next_valence_band_of_its_spin_eV": 0.0, "distance_to_the_valence_top_of_the_other_spin_eV": 1.2}, "ground_state": {"method": "r²SCAN+rVV10", "program": "dft", "energy_above_hull_meV_per_atom": 7, "magnetic_order": "ferromagnetic"}, "notes_on_the_results": {"notes": ["Spin–orbit coupling, which is left out, takes much of r²SCAN+rVV10's gap, so the real masses may be far from these, and even several times lighter.", "Electrons, whose edge lies at the zone-boundary point k = (0, 1, 0): 1.14 mₑ along a, 1.45 along b and 190 normal to the ab plane, with a harmonic mean of 1.91. Their density-of-states mass, that of one band with both spins which would hold as many carriers as all their valleys do, is 2.61 mₑ. At the edge's own wavevector, the next band of its spin lies 0.20 eV higher. Among the states within 0.1 eV of the edge, that vertical distance falls to about 0.02 eV. The other spin's edge lies about 0.79 eV higher.", "Holes, whose edge lies at a point near k = (0.68, 0, −0.21): 9.27 mₑ along a, 19.6 along b and 110 normal to the ab plane, with a harmonic mean of 17.9. Their density-of-states mass, that of one band with both spins which would hold as many carriers as all their valleys do, is 14.4 mₑ. At the edge's own wavevector, the next band of its spin lies 0.08 eV lower. Among the states within 0.1 eV of the edge, that vertical distance falls to zero. The other spin's edge lies about 1.20 eV lower.", "HSE06 leaves no gap, so the real crystal may be a semimetal without these band edges.", "The conduction band may be cerium's 4f, which r²SCAN misplaces."], "on_the_method": {"known_error": "We have no test on magnets or on bands as narrow as its holes', whose masses depend strongly on the functional, and whose real carriers often hop as small polarons."}}, "run_times": {"this_property": ["r²SCAN+rVV10 single point with band energies, 6 runs (11 atoms, 240 k-points, spin-polarised): from 6.6 min (bands at 320 k-points) to 17 min (bands at 262 k-points) on 16 vCPUs, summing to 70 min.", "BoltzTraP2, band interpolation and Boltzmann transport (11 atoms, 12 bands, 577 irreducible k-points): 7 s on 4 vCPUs (AMD EPYC).", "Together these used 19 vCPU-hours."]}}